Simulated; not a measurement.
{"formula": "VTe2", "space_group": "P-6m2", "property": "electric field gradients and quadrupole couplings", "method": {"name": "r²SCAN+rVV10", "program": "dft", "known_error": "In our tests on 74 crystals, none a known magnet or with a U, 83 quadrupole couplings lay typically 10% from the measured ones, but small ones can be far off, and in four salts with nearly degenerate d orbitals Fe's Mössbauer splittings were mostly 1.6 to 3 times too large."}, "notes": ["The gradients are for atoms at rest. Vzz is the tensor's principal value of largest size. A coupling is the size of eQVzz/h, for the isotope's tabulated quadrupole moment Q (Stone, IAEA, INDC(NDS)-0833, 2021). A site's number counts its element's sites in the structure's order.", "Spin–orbit coupling is left out, which can move the gradients at and beside Te. In our tests it moved some heavy elements' by next to nothing, and Bi's in Bi₂Se₃ by over half.", "The gradients are those of the magnetic state, whose order, uneven filling of the orbitals or slight distortion can give a site a gradient or an asymmetry that the structure's symmetry forbids. Where it makes a site's atoms differ, the largest is given. An NQR line leaves out the hyperfine field of that order, which would split it.", "The remaining notes are on the crystal's structure and ground state.", "r²SCAN+rVV10 can give a metal moments that are too large, or that the real one lacks, and can choose the wrong order."], "caution": "Some of these results are doubtful; see the notes after them.", "structure": {"cell": {"a": 3.624, "c": 27.446}, "sites": [["V", "1a", 0, 0, 0], ["V", "1d", "1/3", "2/3", 0.5], ["V", "2g", 0, 0, 0.2496], ["Te", "2g", 0, 0, 0.4372], ["Te", "2h", "1/3", "2/3", 0.0628], ["Te", "2i", "2/3", "1/3", 0.187], ["Te", "2i", "2/3", "1/3", 0.3126]], "relaxed_in": "r²SCAN+rVV10", "starting_structure": "a calculated one from the Open Quantum Materials Database"}, "values": {"sites": {"V1": {"Vzz_1e21_V_per_m2": -5.32, "asymmetry": 0.0, "Vzz_axis": "along c", "isotope": "51V", "quadrupole_coupling_size_MHz": 6.68, "highest_NQR_line_MHz": 1.43}, "V2": {"Vzz_1e21_V_per_m2": -5.13, "asymmetry": 0.0, "Vzz_axis": "along c", "isotope": "51V", "quadrupole_coupling_size_MHz": 6.44, "highest_NQR_line_MHz": 1.38}, "V3": {"Vzz_1e21_V_per_m2": -5.26, "asymmetry": 0.0, "Vzz_axis": "along c", "isotope": "51V", "quadrupole_coupling_size_MHz": 6.62, "highest_NQR_line_MHz": 1.42}, "Te1": {"Vzz_1e21_V_per_m2": -14.9, "asymmetry": 0.0}, "Te2": {"Vzz_1e21_V_per_m2": -14.2, "asymmetry": 0.0}, "Te3": {"Vzz_1e21_V_per_m2": -14.0, "asymmetry": 0.0}, "Te4": {"Vzz_1e21_V_per_m2": -14.2, "asymmetry": 0.0}}}, "ground_state": {"method": "r²SCAN+rVV10", "program": "dft", "energy_above_hull_meV_per_atom": 138, "magnetic_order": "ferrimagnetic", "kind_of_order_is_decided_in_this_method": false}, "notes_on_the_results": {"notes": ["By Löwdin's projections, V1's d orbitals hold 3.92 electrons, and dxy + dx²−y² − (dxz + dyz)/2 − dz² is −0.17, with z along the axis of Vzz; V2's d orbitals hold 3.92 electrons, and dxy + dx²−y² − (dxz + dyz)/2 − dz² is −0.16, with z along the axis of Vzz; V3's d orbitals hold 3.92 electrons, and dxy + dx²−y² − (dxz + dyz)/2 − dz² is −0.17, with z along the axis of Vzz. These counts move charge from anions to cations, so they compare only between sites with like neighbours, and to about 0.03 electron. A positive imbalance makes Vzz more positive, but uneven p orbitals, which aren't counted, often outweigh it.", "At Te1, Te2, Te3 and Te4, a coarser mesh of k-points may change the gradient by up to a quarter, or by 0.04 × 10²¹ V/m² where it is small.", "The remaining notes are on the crystal's structure and ground state.", "The crystal lies 138 meV per atom above another structure of this formula, one built by analogy with a form of MnTe₂, in space group Pa-3.", "Another structure of this formula, one from the Materials Project in space group P-3m1, lies 34 meV per atom below the crystal.", "The magnetic order is undecided, since the lowest states are too close to rank with confidence. Its opposed V moments are equal, as in an antiferromagnet, and it counts as ferrimagnetic only because no symmetry relates their sites.", "The V ions lie on a symmetry axis and, by a rough count from the net moment, may have their d level partly filled, and no run started from a Jahn–Teller distortion that alternates from ion to ion. So r²SCAN+rVV10 could have missed a gap that needs such a distortion, or an order of the orbitals or charges.", "The ground state's bands, in r²SCAN+rVV10, touch or overlap only slightly, and that functional can close a real gap."]}, "run_times": {"this_property": ["r²SCAN+rVV10 single point with electric field gradients, 2 runs (12 atoms, spin-polarised): 46 s (392 k-points) and 60 s (900 k-points) on 16 vCPUs (AMD EPYC).", "r²SCAN+rVV10 single point (12 atoms, 392 k-points, spin-polarised): 65 s on 16 vCPUs (AMD EPYC).", "Together these used 46 vCPU-minutes."]}}